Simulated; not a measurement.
{"formula": "La3Rh7P4", "space_group": "C2/m", "property": "optical response and colour of a metal", "method": {"name": "r²SCAN", "program": "dft", "known_error": "In our tests on 21 metals, its reflectance near 633 nm missed the measured one by 4 percentage points in the median, but by 19 to 28 in copper, TiN and AuAl₂, and in an earlier test by 38 in VN."}, "notes": ["The spectrum is that of independent particles, without local fields or spin–orbit coupling. The free electrons' damping isn't calculated, but taken as 0.1 eV. The transitions between bands are smeared by 0.1 eV, and their lifetimes, which would smooth peaks and dips, are left out.", "A reflectance is a flat surface's at normal incidence, and the colour is that of its mirror reflection in daylight. They and ε are means over polarisations. The film is free-standing and has that mean ε, and the sunlight is AM1.5G. The sphere is far smaller than the wavelength, and a value for a range is a mean over photon energy.", "r²SCAN misplaces the f levels of La, so the transitions from or to them are unreliable.", "The lowest plasmon is taken as the first energy at which ε₁ rises through zero with an ε₂ under 2, or under 5 if that zero is sharp. The strongest peak of energy loss can lie far higher. Over 8 eV ε₁ often grazes zero, so the plasmon can be many eV wide, and another zero could have counted. Its energy hasn't been tested against measurement."], "values": {"unscreened_plasma_energy_of_free_electrons_eV": 2.33, "least_unscreened_plasma_energy_over_polarisations_eV": 2.24, "polarisation_of_plasmon_and_onset": "none, as they are those of the mean ε", "lowest_plasmon_eV": 15.59, "interband_onset_eV": null, "reflectance_percent": {"450 nm": 46, "550 nm": 48, "633 nm": 51, "650 nm": 51}, "permittivity_at_633_nm": {"ε1": 4.8, "ε2": 20}, "interband_ε2": {"0.5 eV": 44, "0.75 eV": 37, "1 eV": 29, "1.25 eV": 26, "1.5 eV": 24, "2 eV": 20, "3 eV": 15, "5 eV": 8.6}, "colour_CIELAB": {"L*": 75, "a*": 2, "b*": 3, "C*": 4}, "sunlight_absorbed_by_an_opaque_piece_percent": 48, "daylight_through_a_10_nm_film_percent": 25, "width_of_hyperbolic_range_eV": 0.0, "absorption_of_a_small_sphere_in_water_um2_per_um3": {"400 to 700 nm": 14, "700 to 1350 nm": 4.9}, "mean_interband_ε2_from_800_to_2500_nm": 31}, "structure": {"cell": {"a": 15.488, "b": 4.009, "c": 9.584, "beta": 126.51}, "sites": [["La", "2a", 0, 0, 0], ["La", "4i", 0.328, 0, 0.3287], ["Rh", "2c", 0, 0, 0.5], ["Rh", "4i", 0.1706, 0, 0.4232], ["Rh", "4i", 0.2987, 0, 0.9592], ["Rh", "4i", 0.4962, 0, 0.7333], ["P", "4i", 0.1098, 0, 0.8309], ["P", "4i", 0.336, 0, 0.712]], "relaxed_in": "r²SCAN", "starting_structure": "a calculated one from the Alexandria database"}, "ground_state": {"method": "r²SCAN", "program": "dft", "energy_above_hull_meV_per_atom": 102, "magnetic_order": "none"}, "notes_on_the_results": {"notes": ["The free electrons' plasma energy is 2.33 eV (2.5 at 19° from c, 2.3 along b and 2.2 at 55° from a). The mean ε₁ first rises through zero at 0.51 eV, but with an ε₂ of 48 that is too damped to count as a plasmon. The lowest zero that is sharp, or has little loss, is the plasmon at 15.59 eV.", "The mean ε₂ of the transitions between bands is already over 1 at 0.3 eV, the lowest energy that is looked at, so no onset is given. A clear window, in which it stays under 1 just above the plasmon, is looked for only where the plasmon lies under 5 eV.", "At 633 nm, by axis, ε is −1.0 + 19i at 8° from c, 5.9 + 19i nearly perpendicular to the bc plane and 9.7 + 23i along b. Depending on the polarisation, the reflectance runs from 49 to 54%, a contrast of 5 points.", "The absorption of a small sphere of it in water has no strong, clear peak between 0.5 and 5 eV, but rises to 50 μm² per μm³ by 5 eV. The sphere's plasmon needs ε₁ near −3.5 and a small ε₂.", "From 5.76 eV to 7.89 eV, ε₁ is negative for one polarisation and positive for another, and that is the widest of several such stretches. But to count as hyperbolic it has to be larger in size than ε₂ in both, and no such range is 0.05 eV wide. Within that stretch it comes nearest at 7.16 eV, where ε is −0.82 + 6.3i at 53° from c and 0.54 + 6.4i at 17° from a."]}, "run_times": {"this_property": ["r²SCAN single point with independent-particle optics (14 atoms, 288 k-points, 229 bands, k·p interpolation between the k-points): 82 s on 16 vCPUs (Intel Xeon)."]}}